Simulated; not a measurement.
{"formula": "Ti6VRh5", "space_group": "Immm", "property": "optical response and colour of a metal", "method": {"name": "r²SCAN", "program": "dft", "known_error": "In our tests on 21 metals, its reflectance near 633 nm missed the measured one by 4 percentage points in the median, but by 19 to 28 in copper, TiN and AuAl₂, and in an earlier test by 38 in VN."}, "notes": ["The spectrum is that of independent particles, without local fields or spin–orbit coupling. The free electrons' damping isn't calculated, but taken as 0.1 eV. The transitions between bands are smeared by 0.1 eV, and their lifetimes, which would smooth peaks and dips, are left out.", "A reflectance is a flat surface's at normal incidence, and the colour is that of its mirror reflection in daylight. They and ε are means over polarisations. The film is free-standing and has that mean ε, and the sunlight is AM1.5G. The sphere is far smaller than the wavelength, and a value for a range is a mean over photon energy. The dip is the lowest clear local minimum from 390 to 750 nm, and its place is only rough.", "The lowest plasmon is taken as the first energy at which ε₁ rises through zero with an ε₂ under 2, or under 5 if that zero is sharp. The strongest peak of energy loss can lie far higher. Over 8 eV ε₁ often grazes zero, so the plasmon can be many eV wide, and another zero could have counted. Its energy hasn't been tested against measurement."], "structure": {"cell": {"a": 4.309, "b": 6.308, "c": 12.904}, "sites": [["Ti", "4g", 0, 0.2437, 0], ["Ti", "8l", 0, 0.2548, 0.3359], ["V", "2b", 0, 0.5, 0.5], ["Rh", "2c", 0.5, 0.5, 0], ["Rh", "4i", 0, 0, 0.1692], ["Rh", "4j", 0.5, 0, 0.3337]], "relaxed_in": "r²SCAN", "starting_structure": "a guess, made by putting other elements into a known structure and scaling its cell"}, "values": {"unscreened_plasma_energy_of_free_electrons_eV": 3.63, "least_unscreened_plasma_energy_over_polarisations_eV": 2.75, "polarisation_of_plasmon_and_onset": "along b", "lowest_plasmon_eV": 10.58, "interband_onset_eV": null, "reflectance_percent": {"450 nm": 45, "550 nm": 57, "633 nm": 64, "650 nm": 65}, "permittivity_at_633_nm": {"ε1": -8.7, "ε2": 26}, "dip_in_reflectance": {"wavelength_nm": 440, "reflectance_percent": 45}, "interband_ε2": {"0.5 eV": 67, "0.75 eV": 53, "1 eV": 47, "1.25 eV": 47, "1.5 eV": 42, "2 eV": 24, "3 eV": 16, "5 eV": 12}, "plasmonic_quality_−ε1/ε2_at_633_nm": 0.34, "colour_CIELAB": {"L*": 80, "a*": 2, "b*": 11, "C*": 12}, "sunlight_absorbed_by_an_opaque_piece_percent": 38, "daylight_through_a_10_nm_film_percent": 23, "width_of_hyperbolic_range_eV": 0.0, "absorption_of_a_small_sphere_in_water_um2_per_um3": {"400 to 700 nm": 14, "700 to 1350 nm": 3.4}, "mean_interband_ε2_from_800_to_2500_nm": 50}, "ground_state": {"method": "r²SCAN", "program": "dft", "energy_above_hull_meV_per_atom": 0, "magnetic_order": "none"}, "notes_on_the_results": {"notes": ["The free electrons' plasma energy is 3.63 eV (3.2 along a, 4.7 along b and 2.8 along c). The plasmon is given for light polarised along b, where the crystal conducts best. That polarisation's ε₁ first rises through zero at 2.46 eV, but with an ε₂ of 15 that is too damped to count as a plasmon. The lowest zero that is sharp, or has little loss, is the plasmon at 10.58 eV.", "Up to 8 eV, the mean ε₂ of the transitions between bands has a local peak of 23 at 3.9 eV. For light polarised along b, the ε₂ of the transitions between bands is already over 1 at 0.3 eV, the lowest energy that is looked at, so no onset is given. A clear window, in which it stays under 1 just above the plasmon, is looked for only where the plasmon lies under 5 eV.", "At 633 nm, depending on the polarisation, it reflects 66% along a, 61% along b and 66% along c, a contrast of 5 points.", "The absorption of a small sphere of it in water has no strong, clear peak between 0.5 and 5 eV, but rises to 39 μm² per μm³ by 5 eV. The sphere's plasmon needs ε₁ near −3.5 and a small ε₂.", "From 0.60 eV to 1.41 eV, ε₁ is negative for one polarisation and positive for another, and that is the widest of several such stretches. But to count as hyperbolic it has to be larger in size than ε₂ in both, and no such range is 0.05 eV wide. Within that stretch it comes nearest at 0.76 eV, where ε is 13 + 62i along a, −24 + 46i along b and 9.8 + 60i along c."]}, "run_times": {"this_property": ["r²SCAN single point with independent-particle optics (12 atoms, 320 k-points, 160-point k-mesh for the optics, 202 bands, k·p interpolation between the k-points): 3.0 min on 4 vCPUs (Intel Xeon)."]}}